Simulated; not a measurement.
{"title": "Selective deposition: binding and first reactions of Mo(NMe₂)₄ [tetrakis(dimethylamido)molybdenum] on bare Ru(0001)", "notation": "A star marks what is bound to the surface. NMe₂ is dimethylamido.", "series": [{"series": "Selective deposition: Mo(NMe₂)₄ [tetrakis(dimethylamido)molybdenum] on each surface", "what_changes": "the surface"}, {"series": "Selective deposition: each precursor on bare Ru(0001)", "what_changes": "the precursor"}], "method": {"slab": "The slab was cut from the bulk crystal, with 4 atomic layers. The lowest 2 are held at the bulk's places. For this record DFT relaxed all but the 32 held atoms of the slab's 64 (Ru₆₄), in a periodic cell of 10.79 by 10.79 Å at 120° (1.01 nm²) that is 27.5 Å high.", "dft": "Plane-wave PAW DFT, with a cutoff of 510 eV (around which the plane waves fade out), a 3×3 mesh of k-points shifted from Γ by 0.5 and 0.5 of a step, Gaussian smearing of 0.2 eV and a dipole correction. Each gas is one molecule in a box, at the same cutoff. Structures were converged on r²SCAN+rVV10's own forces, to 0.03 eV/Å unless a doubt says otherwise, by our optimiser, in which a learned potential only chooses the next point. Each energy is then a single point with a search for lower electronic states, magnetic ones included. The values in optB88-vdW, rev-vdW-DF2 and RPBE are such single points on r²SCAN+rVV10's structures, and not those methods' own minima or saddles. RPBE has no dispersion term, so can put a state that dispersion binds, as it does a large adsorbed molecule, far too high.", "search_for_poses": "Poses of the whole molecule were proposed by the learned potential PET-MAD-S 1.6.0 and another learned potential, from 240 starts and by brief heating. DFT relaxed 6 of the lowest. The bound state is the lowest that stayed whole, of those and of the reactions' own starts, and a lower one may exist.", "search_for_reactions": "The sorts of reaction were chosen by rule, from the molecule's groups and the face's sites. Each was searched with the potential PET-MAD (PET-MAD-S 1.6, learned from r²SCAN without spin), with D3(BJ) added, from many docked starts at a few sites of each kind and from the lowest poses, by climbing from half-made bonds and by driving them. DFT followed the likeliest paths of the likeliest sorts, going by their tops and by how firmly their products are held. A product is its own path's, and a lower one may lie at another site. A saddle has a negative curvature in DFT, and was followed down on both sides. No barrier was searched for between the gas, the bound state and a path's own start. A lower path, or another reaction altogether, may exist.", "warnings": "The optimiser's points go through the program's interface for dynamics, which can warn of a trajectory's energy whenever the search jumps to an unrelated structure. A real change of electronic state at a given structure shows against its single point, and is then listed as a doubt.", "states": "All of these are r²SCAN+rVV10's, unless a key names another method. An atom's number is its place in the cell, and a bonded neighbour is any atom within about 1.3 times the sum of the covalent radii, which at a saddle can be a mere contact. Energies count from the surface before the step, with any arriving gas far away. An imaginary wavenumber is from DFT's curvature along a direction that the optimiser's model gave, so its size is a lower limit. Atoms' moments are Hirshfeld's. Where a molecule has no bound empty level, its LUMO is a state of its box. A d band's centre is taken from 10 eV below the Fermi level to 5 eV above. The dipole is the whole cell's, and is positive where its positive end is on top. Lists of vibrations hold the other atoms still, and so can give a smaller imaginary one. Positions are those of the molecule and the atoms that hold it, with the vacuum along +z."}, "known_errors": ["This method's transition states missed our check against measurements: r²SCAN+rVV10 put 18 of 19, mostly of small molecules on silicon and metals, lower against the gas than experiments do, and was off by 0.38 eV on average (76% of their mean size, or 3.7 decades in a rate at 250 °C), and rev-vdW-DF2 by 0.30 eV (59%). A second check judged r²SCAN+rVV10's mean errors by pass marks that we fixed beforehand. Its measurements are mostly of small molecules, and its desorptions mostly of weakly bound ones, near 200 K. The 55 free-energy barriers to desorption from metals were 22% off, mostly too high, which passes, but is no better than guessing one value for all (rev-vdW-DF2 was 30% off, mostly too low, and misses). Without Au and Ag r²SCAN+rVV10's error is 32%, which would miss. The 31 on bare oxides and graphite were 18% off, which passes (rev-vdW-DF2 was 29% off, and misses). The 20 prefactors of desorption were 1.5 decades off, mostly too high, which only just passes, but is no better than guessing one value for all. The 16 free-energy barriers to a first reaction on metals were 26% off, mostly too low, which misses (rev-vdW-DF2 was 26% off, mostly too low, and misses). The 14 free-energy barriers to a layer's decomposition on metals were 51% off, mostly too high, which misses, and is no better than guessing one value for all (rev-vdW-DF2 was 50% off, and misses). The worst was four times too high, in a perfect layer that left its fragments no free site, and 3 more layers gave no value. The 10 chances that a precursor reacts at a collision were 4.2 decades off, too high in 8, which misses, and is no better than guessing one value for all (rev-vdW-DF2 was 4.0 decades off, too high in 8, and misses). About half of those references are our estimates from the dose that saturates a face, whereas the calculation is for its best site. The 12 chances that H₂ or CH₄ reacts at a collision with a metal were 1.6 decades off, too high in 12, which passes (rev-vdW-DF2 was 1.0 decades off, too high in 10, and passes). The 43 full layers' densities were 27% off, which misses. On metals the outcome was right for 42 of 43 molecules that react on heating, and 18 of 27 that leave whole, which misses. Another 5 of its slowest cases hadn't ended. No rate was checked for a precursor of Mo, Ru or Hf, on a native oxide, or for any precursor on a layer.", "In r²SCAN+rVV10, 39 bound states moved by 0.02 eV on average (1% of the binding), and by 0.2 eV at most. The tops of 34 fastest reactions moved by 0.11 eV (11% of the barrier): four were lower by 0.1 to 0.5 eV, and three were higher, the worst by 0.8 and 1.2 eV. Once a slower reaction's top fell by 0.5 eV, which made it the fastest. Both searches share their potentials and their rules for sites, so they can miss the same path.", "Outside the rates, energies are electronic ones, extrapolated to no smearing, with no zero-point, thermal or entropy terms and no spin–orbit coupling. They hold for this slab and coverage, and the slab's size wasn't varied for this case.", "The face is one ideal slab, without steps, defects or impurities other than any that its description names, and it carries one such molecule in each cell.", "These are calculated steps on ideal slabs, and no forecast of whether or where a film grows, even where the methods agree. A rule that we built on such steps called 22 of 50 published cases of selective deposition rightly (44%), where always saying “no selectivity” gets 25."], "doubts": ["Some of these results are doubtful; see the notes after them."], "binding": {"value": {"quantity": "adsorption energy, which is negative where it binds. With its sign turned it's the barrier to desorption, if none lies in the way of adsorption", "eV": {"r²SCAN+rVV10": -4.4, "optB88-vdW": -3.64, "rev-vdW-DF2": -3.73, "RPBE": 0.03}, "agreement": "The slab's 3 methods with dispersion agree on the sign, and span 0.76 eV, or 17% of r²SCAN+rVV10's value."}, "relaxed_poses_above_the_lowest_in_r²SCAN+rVV10_eV": "0.00, 0.25, 0.26, 0.34, 0.42, 0.51. These are the relaxations' own energies, before any search for a lower magnetic state.", "held_by": "3 bonds between its Mo and the face's Ru and 3 bonds between its N and the face's Ru", "shortest_distances_Å": {"its Mo to the face's Ru": 2.57, "its N to the face's Ru": 2.13}, "its_most_stretched_bond": "Mo–N, by 10%", "states": {"the surface alone": {"bonded_neighbours_Å": {"Ru52": "9 Ru at 2.57 to 2.70", "Ru56": "9 Ru at 2.57 to 2.70"}, "bader_charges_e": {"Ru52": -0.06, "Ru56": -0.06}, "work_function_eV": 5.15, "d_band_centres_from_the_fermi_level_eV": {"Ru52": -1.65, "Ru56": -1.65}, "dipole_e_Å": 0.02}, "the free molecule": {"bonded_neighbours_Å": {"Mo65": "N67 1.94, N94 1.94, N76 1.94, N85 1.94"}, "bader_charges_e": {"Mo65": 1.87}, "homo_lumo_gap_eV": {"r²SCAN+rVV10": 1.8}}, "the bound molecule": {"bonded_neighbours_Å": {"Ru52": "N85 2.13, Mo65 2.57, 9 Ru at 2.66 to 2.85", "Ru56": "N94 2.13, Mo65 2.57, 9 Ru at 2.66 to 2.85", "Mo65": "N76 2.05, N67 2.08, N94 2.13, N85 2.13, Ru56 2.57, Ru52 2.57, Ru53 2.63"}, "bader_charges_e": {"Ru52": 0.06, "Ru56": 0.06, "Mo65": 1.65, "sum over the atoms from the gas": -0.12}, "work_function_eV": 3.11, "dipole_e_Å": 1.14}}, "vibrations": {"method": "r²SCAN+rVV10, harmonic, with imaginary wavenumbers written as negative", "moving_atoms": "C8H24MoN4", "zero_point_energy_less_the_reactants_eV": 0.03, "wavenumbers_per_cm": [3174, 3173, 3125, 3105, 3097, 3096, 3082, 3080, 3003, 2999, 2999, 2998, 2960, 2957, 2936, 2926, 2913, 2904, 2889, 2885, 2847, 2845, 2486, 2480, 1534, 1528, 1500, 1484, 1483, 1468, 1466, 1462, 1454, 1447, 1446, 1445, 1443, 1432, 1431, 1425, 1421, 1418, 1415, 1413, 1407, 1395, 1340, 1337, 1240, 1215, 1211, 1207, 1155, 1136, 1132, 1131, 1126, 1124, 1116, 1114, 1088, 1066, 1054, 1050, 1046, 1012, 1011, 1005, 960, 927, 920, 915, 547, 545, 530, 525, 512, 498, 496, 445, 444, 369, 336, 334, 327, 310, 296, 295, 276, 275, 272, 257, 244, 240, 228, 227, 216, 202, 196, 190, 179, 176, 156, 155, 142, 112, 95, 75, 60, 60, -24]}, "positions_Å": "Ru52 -2.76 7.73 12.51; Ru53 -1.35 10.20 12.50; Ru56 0.06 7.72 12.52; Mo65 -1.35 8.51 14.52; C66 -0.19 8.57 17.45; N67 -1.35 8.43 16.60; C68 -2.51 8.55 17.45; H69 -0.10 7.72 18.15; H70 -0.26 9.47 18.07; H71 0.73 8.64 16.88; H72 -3.43 8.61 16.89; H73 -2.46 9.46 18.08; H74 -2.59 7.70 18.15; C75 -0.17 11.20 15.20; N76 -1.35 10.56 14.60; C77 -2.52 11.20 15.21; H78 0.75 10.74 14.84; H79 -0.22 11.14 16.29; H80 -0.13 12.26 14.90; H81 -2.56 12.26 14.91; H82 -3.44 10.74 14.86; H83 -2.46 11.14 16.30; C84 -3.23 6.24 15.18; N85 -3.26 7.58 14.58; C86 -4.58 8.12 14.88; H87 -4.06 5.63 14.77; H88 -2.31 5.71 14.94; H89 -3.35 6.29 16.27; H90 -5.37 7.55 14.30; H91 -4.67 9.19 14.66; H92 -4.89 7.93 15.92; C93 1.88 8.12 14.88; N94 0.56 7.58 14.58; C95 0.52 6.23 15.18; H96 1.97 9.18 14.66; H97 2.67 7.55 14.30; H98 2.18 7.93 15.92; H99 -0.40 5.71 14.95; H100 0.65 6.30 16.27; H101 1.35 5.62 14.77"}, "reactions": [{"sort": "scission of one of its C–H bonds", "equation": "Mo(NMe₂)₄ → C₈H₂₃MoN₄* + H*, by C–H scission", "reacting_bonds": {"where_the_path's_search_began": "at a C bonded to three H and one N, over one Ru atom", "bonds_to_break": ["C86–H90"], "pairs_that_the_search_drew_together": ["H90–Ru64", "C86–Ru64"]}, "outcome": "One saddle was found on the path.", "doubts": ["Some of these results are doubtful; see the notes after them."], "values": [{"quantity": "barrier, from the bound molecule to the highest saddle", "eV": {"r²SCAN+rVV10": 0.33, "optB88-vdW": 0.38, "rev-vdW-DF2": 0.3, "RPBE": 0.38}, "agreement": "The slab's 3 methods with dispersion span 0.08 eV, or 24% of r²SCAN+rVV10's value."}, {"quantity": "energy of the highest saddle, from the reactants apart", "eV": {"r²SCAN+rVV10": -4.08, "optB88-vdW": -3.26, "rev-vdW-DF2": -3.43, "RPBE": 0.41}, "agreement": "The slab's 3 methods with dispersion agree on the sign, and span 0.82 eV, or 20% of r²SCAN+rVV10's value. RPBE, without dispersion, has the opposite sign to r²SCAN+rVV10."}, {"quantity": "reaction energy with all the products on the surface, from the reactants apart", "eV": {"r²SCAN+rVV10": -5.03, "optB88-vdW": -4.12, "rev-vdW-DF2": -4.32, "RPBE": -0.43}, "agreement": "The slab's 3 methods with dispersion agree on the sign, and span 0.91 eV, or 18% of r²SCAN+rVV10's value. RPBE, without dispersion, has the same sign as r²SCAN+rVV10."}], "states": [{"state": "the path's start", "is": "a minimum", "energy_eV": -4.4, "lengths_Å": {"C86–H90": 1.14, "H90–Ru64": 2.02, "C86–Ru64": 2.73}, "bonded_neighbours_Å": {"Ru64": "9 Ru at 2.56 to 2.73", "C86": "H91 1.09, H92 1.10, H90 1.14, N85 1.46", "H90": "C86 1.14"}, "bader_charges_e": {"Ru64": -0.03, "C86": 0.32, "H90": -0.03, "sum over the atoms from the gas": -0.12}, "work_function_eV": 3.11, "dipole_e_Å": 1.14, "other_bonds_since_the_reactants": "Ru52–Mo65, Ru52–N85, Ru53–Mo65, Ru53–N76, Ru56–Mo65 and Ru56–N94 formed"}, {"state": "the saddle", "is": "a saddle", "energy_eV": -4.08, "lengths_Å": {"C86–H90": 1.51, "H90–Ru64": 1.66, "C86–Ru64": 2.29}, "imaginary_wavenumber_per_cm": 953, "bonded_neighbours_Å": {"Ru64": "H90 1.66, C86 2.29, 9 Ru at 2.62 to 2.76", "C86": "H91 1.09, H92 1.10, N85 1.45, Ru64 2.29", "H90": "Ru64 1.66"}, "bader_charges_e": {"Ru64": 0.03, "C86": 0.21, "H90": -0.04, "sum over the atoms from the gas": -0.23}, "work_function_eV": 3.13, "dipole_e_Å": 1.12, "other_bonds_since_the_reactants": "Ru52–Mo65, Ru52–N85, Ru53–Mo65, Ru53–N76, Ru56–Mo65 and Ru56–N94 formed"}, {"state": "the path's end", "is": "a minimum", "energy_eV": -5.03, "lengths_Å": {"C86–H90": 2.8, "H90–Ru64": 1.84, "C86–Ru64": 2.13}, "bonded_neighbours_Å": {"Ru64": "H90 1.84, C86 2.13, 9 Ru at 2.61 to 2.77", "C86": "H92 1.10, H91 1.14, N85 1.46, Ru64 2.13, Ru49 2.42", "H90": "Ru64 1.84, Ru59 1.86, Ru60 1.95"}, "bader_charges_e": {"Ru64": 0.16, "C86": 0.11, "H90": -0.29, "sum over the atoms from the gas": -0.57}, "work_function_eV": 3.17, "dipole_e_Å": 1.1, "other_bonds_since_the_reactants": "Ru49–C86, Ru49–H91, Ru52–Mo65, Ru52–N85, Ru53–Mo65, Ru53–N76, Ru56–Mo65, Ru56–N94 and 2 more formed"}], "vibrations_at_its_top": {"method": "r²SCAN+rVV10, harmonic, with imaginary wavenumbers written as negative", "moving_atoms": "C8H24MoN4Ru", "zero_point_energy_less_the_reactants_eV": -0.1, "wavenumbers_per_cm": [3157, 3144, 3133, 3107, 3102, 3088, 3073, 3023, 3009, 2998, 2997, 2996, 2960, 2949, 2940, 2929, 2916, 2907, 2891, 2879, 2867, 2797, 2618, 1925, 1501, 1498, 1485, 1483, 1471, 1468, 1462, 1456, 1449, 1445, 1444, 1442, 1441, 1430, 1425, 1423, 1419, 1415, 1412, 1405, 1396, 1362, 1243, 1233, 1214, 1210, 1154, 1149, 1136, 1133, 1131, 1130, 1124, 1118, 1103, 1088, 1067, 1056, 1054, 1013, 1010, 1000, 960, 928, 921, 917, 768, 594, 544, 537, 535, 526, 511, 482, 437, 424, 398, 374, 333, 332, 326, 308, 297, 286, 281, 275, 271, 255, 248, 243, 228, 223, 214, 207, 200, 192, 186, 183, 166, 160, 156, 152, 144, 122, 99, 77, 70, 60, 54, -958]}, "positions_Å": {"the saddle": "Ru52 8.03 7.71 12.46; Ru53 9.42 10.20 12.49; Ru56 10.83 7.72 12.52; Ru64 5.38 7.80 12.38; Mo65 9.35 8.51 14.50; C66 10.30 8.57 17.48; N67 9.20 8.40 16.56; C68 7.98 8.50 17.33; H69 10.36 7.75 18.21; H70 10.19 9.50 18.07; H71 11.26 8.63 16.96; H72 7.09 8.49 16.70; H73 7.95 9.43 17.92; H74 7.90 7.68 18.06; C75 10.58 11.21 15.19; N76 9.42 10.56 14.60; C77 8.23 11.17 15.20; H78 11.51 10.79 14.81; H79 10.55 11.13 16.29; H80 10.58 12.28 14.92; H81 8.15 12.22 14.86; H82 7.32 10.67 14.89; H83 8.31 11.15 16.29; C84 7.45 6.22 15.10; N85 7.43 7.55 14.47; C86 6.08 8.05 14.54; H87 6.70 5.56 14.62; H88 8.42 5.73 14.99; H89 7.20 6.30 16.16; H90 5.11 7.12 13.86; H91 6.01 9.14 14.50; H92 5.57 7.71 15.46; C93 12.56 8.18 14.96; N94 11.27 7.61 14.62; C95 11.24 6.26 15.21; H96 12.64 9.24 14.72; H97 13.38 7.63 14.42; H98 12.81 8.02 16.02; H99 10.35 5.72 14.94; H100 11.32 6.33 16.31; H101 12.10 5.67 14.83", "the path's end": "Ru49 6.70 10.13 12.31; Ru52 8.07 7.72 12.43; Ru53 9.45 10.24 12.50; Ru56 10.84 7.74 12.54; Ru59 4.04 5.43 12.30; Ru60 2.70 7.79 12.30; Ru64 5.40 7.84 12.36; Mo65 9.36 8.61 14.50; C66 10.14 8.60 17.56; N67 9.09 8.57 16.56; C68 7.85 8.88 17.23; H69 10.00 7.81 18.31; H70 10.14 9.56 18.11; H71 11.12 8.48 17.12; H72 7.02 9.00 16.54; H73 7.93 9.81 17.81; H74 7.58 8.09 17.96; C75 10.85 11.15 15.12; N76 9.58 10.65 14.58; C77 8.53 11.43 15.24; H78 11.71 10.66 14.66; H79 10.89 11.03 16.21; H80 10.95 12.23 14.88; H81 8.54 12.46 14.85; H82 7.54 11.02 15.05; H83 8.71 11.46 16.32; C84 7.10 6.64 15.15; N85 7.40 7.87 14.41; C86 6.20 8.65 14.17; H87 6.39 6.02 14.58; H88 8.00 6.06 15.33; H89 6.63 6.88 16.11; H90 4.12 6.97 13.35; H91 6.46 9.77 14.21; H92 5.46 8.56 14.98; C93 12.44 7.95 15.16; N94 11.13 7.50 14.66; C95 10.91 6.16 15.21; H96 12.61 9.00 14.98; H97 13.23 7.37 14.65; H98 12.55 7.73 16.23; H99 9.99 5.71 14.82; H100 10.86 6.19 16.31; H101 11.73 5.49 14.91"}, "notes_on_the_results": {"doubts": ["In the saddle the molecule comes within 2.6 Å of its periodic image, so the values are those of a crowded layer."]}}, {"sort": "scission of its Mo–NMe₂ bond", "equation": "Mo(NMe₂)₄ → Mo(NMe₂)₃* + NMe₂*", "reacting_bonds": {"where_the_path's_search_began": "with only the ligand brought to a Ru atom bonded to nine Ru", "bonds_to_break": ["Mo65–N76"], "pairs_that_the_search_drew_together": ["N76–Ru54"]}, "outcome": "One saddle was found on the path.", "doubts": ["Some of these results are doubtful; see the notes after them."], "values": [{"quantity": "barrier, from the bound molecule to the highest saddle", "eV": {"r²SCAN+rVV10": 0.33, "optB88-vdW": 0.29, "rev-vdW-DF2": 0.33, "RPBE": 0.38}, "agreement": "The slab's 3 methods with dispersion span 0.04 eV, or 12% of r²SCAN+rVV10's value."}, {"quantity": "energy of the highest saddle, from the reactants apart", "eV": {"r²SCAN+rVV10": -4.07, "optB88-vdW": -3.35, "rev-vdW-DF2": -3.4, "RPBE": 0.41}, "agreement": "The slab's 3 methods with dispersion agree on the sign, and span 0.72 eV, or 18% of r²SCAN+rVV10's value. RPBE, without dispersion, has the opposite sign to r²SCAN+rVV10."}, {"quantity": "reaction energy with all the products on the surface, from the reactants apart", "eV": {"r²SCAN+rVV10": -5.26, "optB88-vdW": -4.52, "rev-vdW-DF2": -4.57, "RPBE": -0.85}, "agreement": "The slab's 3 methods with dispersion agree on the sign, and span 0.74 eV, or 14% of r²SCAN+rVV10's value. RPBE, without dispersion, has the same sign as r²SCAN+rVV10."}], "notes": ["In the potential, 1 of the 20 paths that were found reached the product with no saddle.", "In rev-vdW-DF2 the atoms' moments differ much from r²SCAN+rVV10's in the path's start."], "states": [{"state": "the saddle", "is": "a saddle", "energy_eV": -4.07, "lengths_Å": {"Mo65–N76": 2.81, "N76–Ru54": 2.1}, "imaginary_wavenumber_per_cm": 68, "bonded_neighbours_Å": {"Ru54": "N76 2.10, 9 Ru at 2.62 to 2.83", "Mo65": "N67 2.00, N85 2.11, N94 2.12, Ru50 2.31, Ru49 2.73, Ru61 2.86", "N76": "C77 1.45, C75 1.47, Ru54 2.10"}, "bader_charges_e": {"Ru54": 0.2, "Mo65": 1.52, "N76": -1.05, "sum over the atoms from the gas": -0.28}, "moments_muB": {"cell": 0.17, "Ru54": 0.01, "Mo65": 0.42, "N76": 0.0}, "work_function_eV": 3.1, "dipole_e_Å": 1.14, "other_bonds_since_the_reactants": "Ru49–Mo65, Ru49–N85, Ru50–Mo65, Ru61–Mo65 and Ru61–N94 formed"}, {"state": "the path's end", "is": "a minimum", "energy_eV": -5.26, "lengths_Å": {"Mo65–N76": 4.39, "N76–Ru54": 2.22}, "bonded_neighbours_Å": {"Ru54": "N76 2.22, 9 Ru at 2.57 to 2.82", "Mo65": "N67 2.00, N94 2.06, N85 2.07, Ru50 2.35, Ru61 2.59, Ru49 2.63", "N76": "C77 1.46, C75 1.46, Ru59 2.11, Ru54 2.22"}, "bader_charges_e": {"Ru54": 0.13, "Mo65": 1.48, "N76": -1.05, "sum over the atoms from the gas": -0.28}, "work_function_eV": 3.08, "dipole_e_Å": 1.16, "other_bonds_since_the_reactants": "Ru49–Mo65, Ru49–N85, Ru50–Mo65, Ru59–N76, Ru61–Mo65 and Ru61–N94 formed"}], "notes_on_the_results": {"doubts": ["A lower electronic state turned up at the path's start, and was relaxed there. The path itself was followed in a higher one.", "In the saddle the molecule comes within 2.8 Å of its periodic image, so the values are those of a crowded layer.", "The single point of the saddle has a force of 0.23 eV/Å, where the run that made its structure had 0.01. That run had no spin, and the single point has moments."]}}], "rates": {"about": "Rates are by transition-state theory, from each named method's energies on r²SCAN+rVV10's structures, with a value for each temperature. The spread is the range of the methods' logarithms. rev-vdW-DF2 and optB88-vdW are close kin, so their agreement shows little. Gases are ideal, with their translation, rigid rotation, symmetry number and spin. Calculated vibrations are r²SCAN+rVV10's harmonic ones, of the whole molecule and of the surface's light atoms that it engages. A small imaginary one counts as real, and any under 50 cm⁻¹ is raised to that. Estimated vibrations come from a rule of ours, which turns a gas's rigid motions into soft vibrations and is fitted to calculated ones, so their prefactors are only typical ones. On 919 calculated states, most of them outside that fit, it misses the free energy's thermal part by 12% on average (about 13-fold in a rate at 280 °C), and by far more with bulky ligands, so it's shifted to match a like calculated state where there is one. Every site is taken to cover 0.2 nm², to match the calculated one, to ignore its neighbours and to trap each molecule that strikes it while it's empty. Desorption follows from that by detailed balance. “At once” marks a constant over kT/h, about 10¹³ s⁻¹, where this theory fails and no spread is given. A reaction's rate is how fast an unreacted site is converted for good, if that were its only reaction. A product can fall back until its by-product leaves, or until a further step uses it up, which is assumed to take a second. Only the time that a site spends unreacted is counted, so a rate can exceed that step's. An H atom that splits off an arriving molecule on a metal is assumed not to return. The rate includes the wait for a molecule, so it can't exceed the collisions, and methods that all reach that limit may still differ on the barrier. Tunnelling, other conformers and a weakly bound molecule's free gliding are left out, so the spread isn't the whole error. These are single steps on an ideal face, and not rates of growth.", "celsius": [150, 250, 350, 450], "gas_pressure_Pa": 10, "log10_collisions_with_a_site_per_second": [4.2, 4.1, 4.1, 4.1], "the_whole_molecule": {"vibrations": "calculated", "entropy_of_adsorption_J_per_mol_K_at_250_C_and_1_bar": -286, "desorption": {"log10_prefactor_per_second_at_250_C": 22.9, "arrhenius_activation_energy_eV_at_250_C": {"r²SCAN+rVV10": 4.38, "rev-vdW-DF2": 3.71, "optB88-vdW": 3.62}, "log10_rate_constant_per_second": {"r²SCAN+rVV10": [-29.3, -19.3, -12.6, -7.7], "rev-vdW-DF2": [-21.3, -12.9, -7.2, -3.0], "optB88-vdW": [-20.2, -12.0, -6.4, -2.4], "spread": [9.1, 7.3, 6.2, 5.3]}}, "log10_share_of_sites_taken_if_it_did_not_react": {"r²SCAN+rVV10": [0.0, 0.0, 0.0, 0.0], "rev-vdW-DF2": [0.0, 0.0, 0.0, 0.0], "optB88-vdW": [0.0, 0.0, 0.0, 0.0], "spread": [0.0, 0.0, 0.0, 0.0]}}, "reactions": [{"equation": "Mo(NMe₂)₄ → C₈H₂₃MoN₄* + H*, by C–H scission", "vibrations": "calculated", "over_its_transition_state_from_the_bound_molecule": {"log10_prefactor_per_second_at_250_C": 13.0, "arrhenius_activation_energy_eV_at_250_C": {"r²SCAN+rVV10": 0.22, "rev-vdW-DF2": 0.2, "optB88-vdW": 0.28}, "log10_rate_constant_per_second": {"r²SCAN+rVV10": [10.3, 10.8, 11.1, 11.4], "rev-vdW-DF2": [10.6, 11.0, 11.3, 11.6], "optB88-vdW": [9.7, 10.3, 10.7, 11.0], "spread": [0.9, 0.7, 0.6, 0.6]}}, "log10_reverse_rate_constant_per_second": {"r²SCAN+rVV10": [1.5, 3.8, 5.3, 6.4], "rev-vdW-DF2": [2.3, 4.4, 5.8, 6.9], "optB88-vdW": [2.7, 4.7, 6.1, 7.1], "spread": [1.2, 0.9, 0.8, 0.7]}, "log10_chance_that_a_colliding_molecule_reacts_before_it_leaves": {"r²SCAN+rVV10": [0.0, 0.0, 0.0, 0.0], "rev-vdW-DF2": [0.0, 0.0, 0.0, 0.0], "optB88-vdW": [0.0, 0.0, 0.0, 0.0], "spread": [0.0, 0.0, 0.0, 0.0]}, "log10_rate_per_site_per_second_if_it_were_the_only_reaction": {"r²SCAN+rVV10": [4.2, 4.1, 4.1, 4.1], "rev-vdW-DF2": [4.2, 4.1, 4.1, 4.1], "optB88-vdW": [4.2, 4.1, 4.1, 4.1], "spread": [0.0, 0.0, 0.0, 0.0]}}, {"equation": "Mo(NMe₂)₄ → Mo(NMe₂)₃* + NMe₂*", "vibrations": "calculated and estimated", "over_its_transition_state_from_the_bound_molecule": {"log10_prefactor_per_second_at_250_C": 13.2, "log10_rate_constant_per_second": {"r²SCAN+rVV10": [9.1, 9.9, 10.4, 10.8], "rev-vdW-DF2": [9.1, 9.9, 10.4, 10.8], "optB88-vdW": [9.6, 10.3, 10.7, 11.1], "spread": [0.5, 0.4, 0.3, 0.3]}}, "log10_rate_per_site_per_second_if_it_were_the_only_reaction": {"r²SCAN+rVV10": [4.2, 4.1, 4.1, 4.1], "rev-vdW-DF2": [4.2, 4.1, 4.1, 4.1], "optB88-vdW": [4.2, 4.1, 4.1, 4.1], "spread": [0.0, 0.0, 0.0, 0.0]}}]}, "notes_on_the_results": {"doubts": ["The bound molecule comes within 2.7 Å of its periodic image, so its energy includes that contact."]}, "run_times": ["placing of the adsorbate's starts, by geometry alone: 7 s on 4 vCPUs (Intel Xeon).", "relaxations with a learned potential, and not DFT, 2 runs (101 atoms): 1 to 45 s each on one shared H100.", "anneals by molecular dynamics, and relaxations with a learned potential, and not DFT, 3 runs (101 atoms): 24 to 47 s each on one shared H100.", "search for poses with the learned potential PET-MAD-S 1.6.0 and D3 (101 atoms): 1,177 s on 16 vCPUs (AMD EPYC).", "r²SCAN+rVV10 relaxation, with the learned potential PET-MAD choosing the steps, 9 runs (64 to 101 atoms): 88 to 738 s each on 16 vCPUs (AMD EPYC, Intel Xeon).", "r²SCAN+rVV10 single point, with a search for lower electronic states, 10 runs (64 to 101 atoms): 700 to 4,142 s each on 16 vCPUs (AMD EPYC, Intel Xeon).", "r²SCAN+rVV10 relaxation of a molecule in the DFT code, with the learned potential PET-MAD choosing the steps (37 atoms): 150 s on 16 vCPUs (AMD EPYC).", "r²SCAN+rVV10 single point of a molecule in the DFT code, with a search for lower electronic states (37 atoms): 86 s on 16 vCPUs (AMD EPYC).", "search for the step's paths with the learned potential PET-MAD and D3(BJ), 2 runs (101 atoms): 850 to 3,732 s each on 32 vCPUs (AMD EPYC).", "r²SCAN+rVV10 search for saddles and their ends in the DFT code, with the learned potential PET-MAD choosing the steps, 2 runs (101 atoms): 1,172 to 9,538 s each on 32 vCPUs (AMD EPYC, Intel Xeon).", "r²SCAN+rVV10 relaxation, with the learned potential PET-MAD choosing the steps (101 atoms): 837 s on 32 vCPUs (Intel Xeon).", "r²SCAN+rVV10 single point, with a search for lower electronic states (101 atoms): 377 s on 32 vCPUs (AMD EPYC).", "rev-vdW-DF2 single point of a molecule in the DFT code, with a search for lower electronic states (37 atoms): 50 s on 16 vCPUs (AMD EPYC).", "optB88-vdW single point of a molecule in the DFT code, with a search for lower electronic states (37 atoms): 51 s on 16 vCPUs (AMD EPYC).", "RPBE single point of a molecule in the DFT code, with a search for lower electronic states (37 atoms): 32 s on 16 vCPUs (AMD EPYC).", "rev-vdW-DF2 single point, with a search for lower electronic states (64 atoms): 237 s on 16 vCPUs (AMD EPYC).", "optB88-vdW single point, with a search for lower electronic states (64 atoms): 221 s on 16 vCPUs (AMD EPYC).", "RPBE single point, with a search for lower electronic states (64 atoms): 198 s on 16 vCPUs (AMD EPYC).", "rev-vdW-DF2 single points on 3 structures in the DFT code, with a search for lower electronic states (101 atoms): 700 s on 32 vCPUs (AMD EPYC).", "optB88-vdW single points on 3 structures in the DFT code, with a search for lower electronic states (101 atoms): 2,639 s on 32 vCPUs (Intel Xeon).", "RPBE single points on 3 structures in the DFT code, with a search for lower electronic states (101 atoms): 512 s on 32 vCPUs (AMD EPYC).", "rev-vdW-DF2 single points on 3 structures in the DFT code, with a search for lower electronic states (101 atoms): 1,275 s on 16 vCPUs (AMD EPYC).", "optB88-vdW single points on 3 structures in the DFT code, with a search for lower electronic states (101 atoms): 3,068 s on 16 vCPUs (Intel Xeon).", "RPBE single points on 3 structures in the DFT code, with a search for lower electronic states (101 atoms): 1,495 s on 16 vCPUs (Intel Xeon).", "r²SCAN+rVV10 force constants by finite differences in the DFT code, 34 runs (37 to 101 atoms): 796 to 5,007 s each on 16 vCPUs (AMD EPYC, Intel Xeon)."]}